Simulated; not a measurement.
{"title": "Fe dissolved in CsCl-type RuSi", "series": ["Fe in silicides, between the sites", "Fe in silicides, on a metal's site", "Fe in silicides, on a non-metal's site", "Guests in CsCl-type RuSi, between the sites", "Guests in CsCl-type RuSi, on the Ru site", "Guests in CsCl-type RuSi, on the Si site"], "method": "Plane-wave PAW DFT in our DFT code, in a neutral periodic cell of the ideal crystal, of fixed size, at 0 K, with no zero-point energy or spin–orbit coupling. The learned potential PET-OMat-S 1.0 proposed starting structures, and gives none of the values. r²SCAN relaxed them with quicker settings: a 2×2×2 k-mesh, a smearing of 0.2 eV, coarser grids, larger cores for a host's late metals, and plane waves that fade out around 390 eV. r²SCAN's energies are single points at those structures, on a 6×6×6 mesh (interpolated from a coarser one) with that cutoff at 510 eV and a search for lower electronic and magnetic states, and are extrapolated from a smearing of 0.1 eV to none. PBEsol, RPBE and optB86b-vdW gave single points on the coarse mesh, with spin only where r²SCAN has moments and with those structures stretched to each one's own lattice, and take r²SCAN's correction for the mesh.", "definitions": "A solution energy is that of putting one guest atom in the crystal, and is positive where that costs energy. The guest comes from body-centred cubic Fe, whose atoms' moments, in μB, are 2.6 in r²SCAN, 2.1 in PBEsol, 2.2 in RPBE and 2.1 in optB86b-vdW. A removed host atom goes to a reservoir at either of two limits. Each is where the host meets that pure element (hexagonal close-packed Ru; diamond-cubic Si) or, if that comes first, where the other element's vacancies cost nothing. Each method has its own limits, which are named as in r²SCAN. These are outer bounds, which ignore antisites, the host's other compounds and any that the guest would form. A relaxation volume is by how much the defect would swell a free crystal, from the cell's pressure. The strain energy is roughly what that swelling would take off the solution energy, and hasn't been taken off. A route's highest saddle includes the making of any vacancy, and so is its activation energy in equilibrium, along its easiest direction. Routes and sites that aren't listed aren't compared, and may be lower.", "known_errors": "These solution energies haven't been checked against measurements. Interstitials' barriers in compounds haven't been checked against measurements. In compounds, activation energies were on average 51% off the measured ones, and 9 of 10 were too high. That misses our mark for the values. In tests, a final mesh 1.6 times as dense moved 9 solution energies by 0.03 eV on average (0.9% of their size, and 0.06 eV at most). Cells of twice the size moved 15 solution energies by 0.05 eV on average (1.4% of their size, and 0.19 eV at most). VASP in our DFT code's place moved 9 solution energies by 0.01 eV on average (0.3% of their size, and 0.03 eV at most).", "doubts": ["Some of these results are doubtful; see the notes after them."], "host": {"name": "CsCl-type RuSi", "structure": "CsCl type", "space_group": "Pm-3m (221)", "r²SCAN lattice constants, Å": [2.914, 2.914, 2.914], "r²SCAN bulk modulus, GPa": 279, "supercell": "108 sites, at least 12.36 Å from their images", "formation energy, eV per atom": {"r²SCAN": -0.65, "PBEsol": -0.71, "RPBE": -0.6, "optB86b-vdW": -0.59}, "r²SCAN mean Bader charges, e": {"Ru": -0.78, "Si": 0.78}, "r²SCAN chemical potentials, in eV from the pure elements'": {"Si-rich": {"Ru": -1.3, "Si": 0.0}}}, "sites": {"on the Ru site": {"solution energy, eV": {"against pure Ru": {"r²SCAN": 1.13, "PBEsol": 0.51, "RPBE": 0.7, "optB86b-vdW": 0.57}, "Ru-rich (where Si vacancies cost nothing)": {"PBEsol": 0.0, "RPBE": -0.04, "optB86b-vdW": -0.01}, "Si-rich": {"r²SCAN": -0.17, "PBEsol": -0.92, "RPBE": -0.51, "optB86b-vdW": -0.61}}, "in r²SCAN": {"guest's nearest atoms' distances, Å": {"Si": [2.47, 2.47, 2.47, 2.47, 2.47, 2.47, 2.47, 2.47], "Ru": [2.89, 2.89, 2.89, 2.89, 2.89, 2.89]}, "guest's Bader charge, e": -0.19, "guest's Bader volume, Å³": 11.0, "guest's moment, μB": 0.0, "relaxation volume, Å³": -3.7, "those distances in the perfect crystal, Å": {"Si": [2.52, 2.52, 2.52, 2.52, 2.52, 2.52, 2.52, 2.52], "Ru": [2.91, 2.91, 2.91, 2.91, 2.91, 2.91]}, "guest's distance from the site, Å": 0.0, "largest move of a host atom, Å": 0.05, "strain energy of the fixed cell, eV": 0.01, "atoms around the guest (x y z from it, Å)": "Si -1.43 -1.42 1.43; Si -1.42 -1.42 -1.43; Si 1.43 -1.42 1.43; Si -1.43 1.43 1.43; Si 1.43 -1.42 -1.43; Si -1.43 1.43 -1.43; Si 1.43 1.43 1.43; Si 1.43 1.43 -1.43; Ru 0.00 -2.89 0.00; Ru -2.89 0.00 0.00; Ru 0.00 2.89 0.00; Ru 2.89 0.00 0.00; Ru 0.00 0.00 -2.89; Ru 0.00 0.00 2.89"}}, "on the Si site": {"solution energy, eV": {"against pure Si": {"r²SCAN": 0.61, "PBEsol": 1.3, "RPBE": 0.9, "optB86b-vdW": 1.02}, "Ru-rich (where Si vacancies cost nothing)": {"PBEsol": 0.38, "RPBE": 0.43, "optB86b-vdW": 0.41}, "Si-rich": {"r²SCAN": 0.61, "PBEsol": 1.3, "RPBE": 0.9, "optB86b-vdW": 1.02}}, "in r²SCAN": {"guest's nearest atoms' distances, Å": {"Ru": [2.57, 2.57, 2.57, 2.57, 2.57, 2.57, 2.57, 2.57], "Si": [2.88, 2.88, 2.88, 2.88, 2.88, 2.88]}, "guest's Bader charge, e": 0.71, "guest's Bader volume, Å³": 9.3, "guest's moment, μB": 3.26, "relaxation volume, Å³": 0.6, "those distances in the perfect crystal, Å": {"Ru": [2.52, 2.52, 2.52, 2.52, 2.52, 2.52, 2.52, 2.52], "Si": [2.91, 2.91, 2.91, 2.91, 2.91, 2.91]}, "guest's distance from the site, Å": 0.0, "largest move of a host atom, Å": 0.04, "strain energy of the fixed cell, eV": 0.0, "atoms around the guest (x y z from it, Å)": "Ru -1.48 -1.48 -1.48; Ru -1.48 -1.48 1.48; Ru 1.48 -1.48 -1.48; Ru 1.48 -1.48 1.48; Ru -1.48 1.48 1.48; Ru 1.48 1.48 -1.48; Ru -1.48 1.48 -1.48; Ru 1.48 1.48 1.48; Si 0.00 0.00 -2.88; Si 0.00 0.00 2.88; Si 2.88 0.00 0.00; Si 0.00 -2.88 0.00; Si 0.00 2.88 0.00; Si -2.88 0.00 0.00"}}, "added, as an interstitial": {"solution energy, eV": {"r²SCAN": 6.36, "PBEsol": 5.68, "RPBE": 5.45, "optB86b-vdW": 5.39}, "agreement": "r²SCAN, PBEsol, RPBE and optB86b-vdW put it from 5.39 to 6.36 eV, a spread of 15% of r²SCAN's value.", "in r²SCAN": {"form": "The guest lies off the sites, 1.22 Å from the nearest. Empty or shared site: Ru (1.2 Å from the guest). An atom of Ru lies off the sites, 2.08 Å from the guest.", "guest's nearest atoms' distances, Å": {"Si": [2.05, 2.05], "Ru": [2.08, 2.42, 2.42]}, "guest's Bader charge, e": -0.81, "guest's Bader volume, Å³": 11.3, "guest's moment, μB": 0.0, "relaxation volume, Å³": 20.2, "atoms around the guest (x y z from it, Å)": "Si 0.72 -0.72 1.79; Si 0.72 -0.72 -1.79; Ru -1.47 1.47 0.00; Ru 2.24 0.93 0.00; Ru -0.93 -2.24 0.00; Si 0.58 2.27 1.37; Si 0.58 2.27 -1.37; Si -2.27 -0.58 1.37; Si -2.27 -0.58 -1.37; Ru 2.02 -2.03 0.00; Ru -0.87 0.87 2.90; Ru -0.87 0.87 -2.91", "strain energy of the fixed cell, eV": 0.26}}}, "compared": {"Ru-rich (where Si vacancies cost nothing)": {"lowest of these sites": {"r²SCAN": "Ru site", "PBEsol": "Ru site", "RPBE": "Ru site", "optB86b-vdW": "Ru site"}, "each route's highest saddle over the guest on its lowest site, eV": {"as an interstitial": {"r²SCAN": 6.47, "PBEsol": 5.91, "RPBE": 5.7, "optB86b-vdW": 5.63}, "by Ru vacancies": {"r²SCAN": 4.83, "PBEsol": 5.31, "RPBE": 4.59, "optB86b-vdW": 4.89}, "by Si vacancies": {"r²SCAN": 3.55, "PBEsol": 3.56, "RPBE": 3.31, "optB86b-vdW": 3.34}}, "lowest of these routes": {"r²SCAN": "by Si vacancies", "PBEsol": "by Si vacancies", "RPBE": "by Si vacancies", "optB86b-vdW": "by Si vacancies"}}, "Si-rich": {"lowest of these sites": {"r²SCAN": "Ru site", "PBEsol": "Ru site", "RPBE": "Ru site", "optB86b-vdW": "Ru site"}, "each route's highest saddle over the guest on its lowest site, eV": {"as an interstitial": {"r²SCAN": 6.74, "PBEsol": 6.83, "RPBE": 6.17, "optB86b-vdW": 6.23}, "by Ru vacancies": {"r²SCAN": 4.56, "PBEsol": 4.39, "RPBE": 4.12, "optB86b-vdW": 4.29}, "by Si vacancies": {"r²SCAN": 4.35, "PBEsol": 6.32, "RPBE": 4.73, "optB86b-vdW": 5.14}}, "lowest of these routes": {"r²SCAN": "by Si vacancies", "PBEsol": "by Ru vacancies", "RPBE": "by Ru vacancies", "optB86b-vdW": "by Ru vacancies"}}}, "notes_on_the_results": {"doubts": ["The route by Ru vacancies has doubts, which its own record lists."]}, "run_times": ["r²SCAN relaxation of the perfect supercell, in our DFT code (108 atoms): 90 s on 16 vCPUs (Intel Xeon).", "r²SCAN single points at the full cutoff, on the fine mesh with a search for lower electronic states, and on the coarse mesh, in our DFT code, 6 runs (108 to 109 atoms): 29 to 78 s each on one H100.", "single points in PBEsol, RPBE, optB86b-vdW, in our DFT code, 4 runs (108 to 109 atoms): 10 to 57 s each on one H100.", "relaxations of a reference crystal or molecule in each functional, in our DFT code, 8 runs (2 to 8 atoms): 6 to 20 s each on 8 vCPUs (AMD EPYC).", "a search for single sites' forms with the learned potential PET-OMat-S 1.0, which only proposes structures, 2 runs (108 atoms): 47 to 48 s each on 4 vCPUs (Intel Xeon).", "r²SCAN relaxations of one site, in our DFT code, 2 runs (108 atoms): 175 to 229 s each on 8 vCPUs (AMD EPYC 9755).", "a search for forms and paths with the learned potential PET-OMat-S 1.0, which only proposes structures (109 atoms): 654 s on 8 vCPUs (AMD EPYC).", "a stretch of the search for the lowest path, which is many r²SCAN relaxations and elastic bands, in our DFT code (109 atoms): 314 s on one H100."]}